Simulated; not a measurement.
{"material": "MoSSe on PtSe₂", "family": "stacked monolayers of transition-metal dichalcogenides", "design": {"first": "PtSe2", "second": "MoSSe"}, "what": "The band offsets of one monolayer on another. The barrier for an electron is the second sheet's conduction edge less the first's, and for a hole the first's valence edge less the second's. Where a sheet's two faces are of different elements, the one named last faces the other sheet. A polar sheet's free structure may be given either way up. No sheet's stability was tested. Structures are Cartesian, in Å.", "method": "Each free sheet is relaxed in r²SCAN+rVV10 within its structure type, after a rough relaxation in PBEsol. Its band edges against the vacuum are HSE06's, with r²SCAN's shift by spin–orbit coupling. A slightly strained common cell, relaxed in r²SCAN+rVV10, adds the dipole that joining makes. It stands for a twisted or incommensurate stack, on which the spacing and binding depend. The sheets' mixing of states and screening of each other are left out, as are excitons, and an alloy is one ordered cell. All is in VASP, without spin polarisation.", "check_against_measurements": {"summary": "Five measured barriers for electrons, all between dichalcogenides of Mo, W or Pt, were missed by 0.07 eV on average, and the difference between two that share a sheet by 0.13 eV, against 0.29 for predicting no change. Three are differences of excitons' energies that neglect their binding, so are probably too small (Baranowski 2017, Catanzaro 2023, Zhao 2024), one is converted from a valence offset (Li 2021, with Goryca 2019's gaps), and the only one from tunnelling spectra was missed by 0.26 eV (Zhang 2025). No polar sheet, no sheet of Zr, Hf or Pd, and no gap or binding energy was checked.", "properties": {"barrier for electrons": {"bar": "missed, with only five measured junctions and four independent changes, where it asks for six of each (their error in a change was 0.13 eV, against 0.29 for predicting none)", "least_change_taken_as_resolved": "0.3 eV"}}, "failed": {"barrier for holes": "an error in a change of 1.12 eV, against a bar of 0.35 and 1.07 for predicting no change, mostly through three doubtful measurements among nine"}}, "caution": "Some of these results are doubtful; see the notes after them.", "first": {"name": "PtSe2", "formula": "PtSe2", "structure_type": "octahedra, like CdI₂", "edges_against_the_facing_vacuum_eV": {"r2SCAN": {"valence": -5.928, "conduction": -4.34}, "HSE06": {"valence": -6.099, "conduction": -4.167}, "HSE06_with_spin_orbit_shift": {"valence": -5.895, "conduction": -4.154}}, "edges_in_this_cell's_zone": ["Γ", "0.49 Å⁻¹ from Γ"], "gap_eV": 1.741, "least_direct_gap_eV": 2.075, "vacuum_rise_from_far_to_facing_side_eV": 0.0, "before_relaxing": {"symbols": ["Se", "Pt", "Se"], "cell": [[3.6608, 0.0, 0.0], [-1.8304, 3.170346, 0.0], [0.0, 0.0, 16.888908]], "positions": [[-0.0, 2.113564, 7.0], [0.0, 0.0, 8.444454], [1.8304, 1.056782, 9.888908]]}, "relaxed": {"symbols": ["Se", "Pt", "Se"], "cell": [[3.688999, 0.0, 0.0], [-1.844499, 3.194767, 0.0], [0.0, 0.0, 16.65252]], "positions": [[-0.0, 2.129845, 7.0], [-0.0, 0.0, 8.32626], [1.844499, 1.064922, 9.65252]]}}, "second": {"name": "MoSSe", "formula": "MoSeS", "structure_type": "trigonal prisms, like MoS₂", "edges_against_the_facing_vacuum_eV": {"r2SCAN": {"valence": -5.475, "conduction": -3.816}, "HSE06": {"valence": -5.696, "conduction": -3.662}, "HSE06_with_spin_orbit_shift": {"valence": -5.606, "conduction": -3.668}}, "edges_in_this_cell's_zone": ["K", "K"], "gap_eV": 1.938, "least_direct_gap_eV": 1.938, "vacuum_rise_from_far_to_facing_side_eV": -0.748, "before_relaxing": {"symbols": ["S", "Mo", "Se"], "cell": [[3.1571, 0.0, 0.0], [-1.57855, 2.734129, 0.0], [0.0, 0.0, 17.374148]], "positions": [[-0.0, 1.822753, 7.0], [0.0, 0.0, 8.576602], [-0.0, 1.822753, 10.374148]]}, "relaxed": {"symbols": ["S", "Mo", "Se"], "cell": [[3.239897, 0.0, 0.0], [-1.619949, 2.805833, 0.0], [0.0, 0.0, 17.215508]], "positions": [[-0.0, 1.870555, 7.0], [-0.0, 0.0, 8.522285], [-0.0, 1.870555, 10.215508]]}}, "alignment": "type II, with electrons in PtSe₂ and holes in MoSSe, 1.53 eV apart", "barriers_from_first_into_second_eV": {"electron": 0.409, "hole": -0.212}, "stack": {"principal_strains": [[0.0071, 0.0071], [-0.0069, -0.0069]], "spacing_A": 3.51, "rigid_binding_meV_per_A2": 16.11, "rise_of_second_sheet_by_the_dipole_eV": -0.077, "before_relaxing": {"symbols": ["Se", "Pt", "Se", "Se", "Pt", "Se", "Se", "Pt", "Se", "S", "Mo", "Se", "S", "Mo", "Se", "S", "Mo", "Se", "S", "Mo", "Se"], "cell": [[6.434822, 0.0, 0.0], [-3.217411, 5.572719, 0.0], [0.0, 0.0, 23.144028]], "positions": [[2.144941, 3.715146, 7.0], [-0.0, 3.715146, 8.32626], [1.07247, 1.857574, 9.65252], [2.144941, 0.0, 7.0], [0.0, 0.0, 8.32626], [-2.144941, 3.715147, 9.65252], [-1.07247, 1.857573, 7.0], [3.217411, 1.857573, 8.32626], [4.289881, 1e-06, 9.65252], [0.31, 2.027573, 16.144028], [-1.298706, 2.95636, 14.621743], [0.31, 2.027573, 12.92852], [3.527411, 2.027573, 16.144028], [1.918706, 2.95636, 14.621743], [3.527411, 2.027573, 12.92852], [-1.298706, 4.813933, 16.144028], [0.31, 0.17, 14.621743], [-1.298706, 4.813933, 12.92852], [1.918705, 4.813933, 16.144028], [3.527411, 0.17, 14.621743], [1.918705, 4.813933, 12.92852]]}, "relaxed": {"symbols": ["Se", "Pt", "Se", "Se", "Pt", "Se", "Se", "Pt", "Se", "S", "Mo", "Se", "S", "Mo", "Se", "S", "Mo", "Se", "S", "Mo", "Se"], "cell": [[6.434822, 0.0, 0.0], [-3.217411, 5.572719, 0.0], [0.0, 0.0, 23.371974]], "positions": [[2.144272, 3.716056, 7.000112], [-0.000189, 3.71569, 8.317122], [1.078609, 1.857203, 9.625344], [2.144295, -0.000636, 7.000443], [-2.2e-05, -0.000203, 8.318169], [-2.147025, 3.711749, 9.630181], [-1.071323, 1.857624, 7.0], [3.217746, 1.857756, 8.313359], [4.285773, 0.004105, 9.628812], [0.30987, 2.027106, 16.371974], [-1.300133, 2.957358, 14.840873], [0.305174, 2.029231, 13.142801], [3.527513, 2.026909, 16.3711], [1.918672, 2.955739, 14.840851], [3.526785, 2.026421, 13.133597], [-1.298219, 4.813758, 16.371541], [0.310481, 0.169902, 14.841247], [-1.296336, 4.816529, 13.136509], [1.919283, 4.813251, 16.371692], [3.528302, 0.169966, 14.840142], [1.920935, 4.81139, 13.138782]]}}, "notes_on_the_results": {"warnings": ["One barrier is too near zero for this method to settle the type of alignment."]}, "run_times": ["r²SCAN+rVV10 relaxation of a free sheet in VASP, on 9×9 k-points (3 atoms): 258 s on 16 vCPUs (Intel Xeon).", "r²SCAN and HSE06 bands of a free sheet in VASP, on 12×12 k-points (3 atoms): 101 s on 16 vCPUs (AMD EPYC).", "r²SCAN bands of a free sheet with spin–orbit coupling in VASP, on 24×24 k-points (3 atoms): 111 s on 16 vCPUs (AMD EPYC).", "r²SCAN+rVV10 relaxation of a free sheet in VASP, on 10×10 k-points (3 atoms): 259 s on 16 vCPUs (AMD EPYC).", "r²SCAN and HSE06 bands of a free sheet in VASP, on 18×18 k-points (3 atoms): 279 s on 16 vCPUs (Intel Xeon).", "r²SCAN bands of a free sheet with spin–orbit coupling in VASP, on 36×36 k-points (3 atoms): 435 s on 16 vCPUs (Intel Xeon).", "r²SCAN+rVV10 search for the stack's spacing in VASP, on 4×4 k-points (21 atoms): 506 s on 16 vCPUs (Intel Xeon).", "r²SCAN+rVV10 relaxation of the stack in VASP, on 4×4 k-points (21 atoms): 579 s on 16 vCPUs (Intel Xeon).", "r²SCAN+rVV10 energy and dipole of the stack in VASP, on 4×4 k-points (21 atoms): 218 s on 16 vCPUs (Intel Xeon).", "r²SCAN+rVV10 energy and dipole of the stack's lower sheet in VASP, on 4×4 k-points (9 atoms): 131 s on 16 vCPUs (Intel Xeon).", "r²SCAN+rVV10 energy and dipole of the stack's upper sheet in VASP, on 4×4 k-points (12 atoms): 202 s on 16 vCPUs (Intel Xeon)."]}